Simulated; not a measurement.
{"formula": "C14H18CdO12S2", "space_group": "P-1", "property": "refractive index and optical absorption", "method": {"name": "r²SCAN+rVV10 by independent particles, moved to HSE06's gap, without excitons, local fields, phonons or spin–orbit coupling", "program": "dft", "known_error": "In our tests on 54 crystals with direct gaps over 1.2 eV, it missed the refractive index measured below the gap by 3% on average, while Abbe numbers were about a quarter too high, and absorption near the edge was often only half the measured."}, "notes": ["Local fields would lower the index and the absorption most for light polarised perpendicular to its chains.", "The onsets share the error of HSE06's gap. In our tests on 150 semiconductors to which it gave 1 to 4 eV, HSE06 missed the measured gap by 0.3 eV on average, and was up to about 1 eV too narrow in ionic ones.", "Coordinates of k are in the reciprocal axes of the conventional cell.", "The remaining notes are on the crystal's structure and ground state.", "The gap in r²SCAN+rVV10 is typically 20 to 30% too narrow, by our tests."], "structure": {"cell": {"a": 5.673, "b": 6.899, "c": 11.709, "alpha": 94.99, "beta": 89.2, "gamma": 106.85}, "sites": [["Cd", "1a", 0, 0, 0], ["H", "2i", 0.0337, 0.6289, 0.8833], ["H", "2i", 0.0848, 0.7133, 0.2976], ["H", "2i", 0.1431, 0.2954, 0.1964], ["H", "2i", 0.1183, 0.6381, 0.5005], ["H", "2i", 0.0992, 0.1422, 0.5154], ["H", "2i", 0.1279, 0.0455, 0.7134], ["H", "2i", 0.3304, 0.4155, 0.9018], ["H", "2i", 0.3564, 0.6023, 0.7581], ["H", "2i", 0.4269, 0.646, 0.9443], ["C", "2i", 0.2625, 0.7465, 0.3397], ["C", "2i", 0.2816, 0.7023, 0.4519], ["C", "2i", 0.2759, 0.1697, 0.557], ["C", "2i", 0.2928, 0.1196, 0.6678], ["C", "2i", 0.4596, 0.2933, 0.3748], ["C", "2i", 0.4753, 0.8369, 0.2812], ["C", "2i", 0.5124, 0.745, 0.5042], ["O", "2i", 0.0842, 0.2924, 0.1178], ["O", "2i", 0.1902, 0.8342, 0.1103], ["O", "2i", 0.2572, 0.2486, 0.3271], ["O", "2i", 0.3307, 0.6243, 0.6754], ["O", "2i", 0.319, 0.5506, 0.8875], ["O", "2i", 0.3828, 0.1798, 0.9305], ["S", "2i", 0.4583, 0.9294, 0.1438]], "relaxed_in": "r²SCAN+rVV10", "starting_structure": "a measured one from the Crystallography Open Database"}, "values": {"refractive_index_at_long_wavelengths": 1.77, "electronic_permittivity": 3.12, "refractive_index_at_589_nm": 1.81, "refractive_index_at_589_nm_by_polarisation": {"at 19° from b": 1.57, "at 24° from a": 1.86, "at 19° from c": 1.97}, "birefringence_at_long_wavelengths": 0.351, "birefringence_at_589_nm": 0.402, "abbe_number": 24, "onset_of_direct_absorption_at_1_per_μm_eV": 3.84, "onset_above_band_gap_eV": 0.16, "onset_of_direct_absorption_at_10_per_μm_eV": 4.72, "direct_absorption_at_589_nm_per_μm": 0, "efficiency_of_an_ideal_solar_cell_0.5_μm_thick_by_direct_absorption_percent": 0.2}, "ground_state": {"method": "r²SCAN+rVV10", "program": "dft", "energy_above_hull_meV_per_atom": 162, "magnetic_order": "none"}, "notes_on_the_results": {"notes": ["Every transition is moved up by 1.00 eV, which makes the least direct gap 3.78 eV, as in HSE06. The band gap in HSE06 is 3.68 eV, and without phonons nothing is absorbed between the two.", "The transition across r²SCAN+rVV10's least direct gap, at the zone-boundary point k = (0.5, 0, 0), is weak: its Kane energy 2|p|²/m is 0.09 eV, as a mean over polarisations. The first transition at that point whose mean Kane energy is 1 eV or more lies 0.91 eV higher.", "Some polarisation reaches 1 per μm at 3.78 eV, and at 4.67 eV all of them do, a spread of 0.89 eV. The first polarisation lies at 42° from c and the last at 25° from b, 69° apart.", "Up to 11 eV, the mean ε₂, smoothed, has peaks of 0.49 at 4.1 eV, 2.8 at 5.0 eV, 2.7 at 5.8 eV and 4.0 at 6.5 eV.", "The remaining notes are on the crystal's structure and ground state.", "Its volume ends 7% smaller than in the measured structure from which it began. The calculation leaves out thermal and zero-point expansion."]}, "run_times": {"this_property": ["HSE06 single point with band energies (47 atoms, 24 k-points, bands at 4 k-points): 31 s on 32 vCPUs (AMD EPYC).", "r²SCAN+rVV10 single point with independent-particle optics, 2 runs (47 atoms, 40 k-points): 25 s (1 k-point for the optics, 65 empty bands) and 3.8 min (110 empty bands) on 16 vCPUs (AMD EPYC).", "Together these used 85 vCPU-minutes."]}}